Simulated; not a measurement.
{"formula": "Li2O2", "space_group": "P4_2/mnm", "property": "refractive index and optical absorption", "method": {"name": "r²SCAN by independent particles, moved to HSE06's gap, without excitons, local fields, phonons or spin–orbit coupling", "program": "dft", "known_error": "In our tests on 54 crystals with direct gaps over 1.2 eV, it missed the refractive index measured below the gap by 3% on average, while Abbe numbers were about a quarter too high, and absorption near the edge was often only half the measured."}, "notes": ["Local fields, which are strong in a molecule or a molecular ion, would lower the index most along its bonds, and can halve the birefringence.", "The remaining notes are on the crystal's structure and ground state.", "The gap in r²SCAN is typically 20 to 30% too narrow, by our tests."], "caution": "The crystal's structure or ground state is in some doubt; see the notes after the results.", "values": {"refractive_index_at_long_wavelengths": 1.55, "electronic_permittivity": 2.4, "refractive_index_at_589_nm": 1.56, "refractive_index_at_589_nm_by_polarisation": {"across c": 1.62, "along c": 1.44}, "birefringence_at_long_wavelengths": 0.168, "birefringence_at_589_nm": 0.176, "abbe_number": 58, "onset_of_direct_absorption_at_1_per_μm_eV": 5.82, "onset_above_band_gap_eV": 0.41, "onset_of_direct_absorption_at_10_per_μm_eV": 6.1, "direct_absorption_at_589_nm_per_μm": 0, "efficiency_of_an_ideal_solar_cell_0.5_μm_thick_by_direct_absorption_percent": 0.0}, "structure": {"cell": {"a": 4.729, "c": 3.437}, "sites": [["Li", "4f", 0.2365, 0.2365, 0], ["O", "4g", 0.3871, 0.6129, 0]], "relaxed_in": "r²SCAN", "starting_structure": "a calculated one from the Alexandria database"}, "ground_state": {"method": "r²SCAN", "program": "dft", "energy_above_hull_meV_per_atom": 46, "magnetic_order": "none"}, "notes_on_the_results": {"notes": ["Every transition is moved up by 1.57 eV, which makes the least direct gap 5.82 eV, as in HSE06. The band gap in HSE06 is 5.41 eV, and without phonons nothing is absorbed between the two.", "The transition across r²SCAN's least direct gap, at A, is weak: its Kane energy 2|p|²/m is 0.32 eV, as a mean over polarisations (0.48 across c and 0.00 along c). Several states lie at each end, and the Kane energy is summed over those at one end. No transition at that point up to 3.0 eV higher has a mean Kane energy of 1 eV.", "The polarisations' onsets lie close together: their spread, from where one reaches 1 per μm to where all do, is 0.06 eV.", "Up to 13 eV, the mean ε₂, smoothed by 0.1 eV, has peaks of 0.68 at 6.3 eV, 8.0 at 10.0 eV and 7.8 at 11.4 eV.", "The onsets share the error of HSE06's gap. In our tests on crystals other than halides to which it gave 4 to 6 eV, HSE06 missed 14 measured band gaps by 0.4 eV on average, nearly always too narrow, and 28 edges of absorption by as much, either way.", "The remaining notes are on the crystal's structure and ground state.", "The crystal lies 46 meV per atom above another structure of this formula, one from the Materials Project in space group P6_3/mmc."]}, "run_times": {"this_property": ["HSE06 single point with band energies (8 atoms, 64 k-points, bands at 2 k-points): 9 s on 16 vCPUs (AMD EPYC).", "r²SCAN single point with independent-particle optics (8 atoms, 200 k-points, 100-point k-mesh for the optics, 38 bands, k·p interpolation between the k-points): 15 s on 4 vCPUs (AMD EPYC).", "r²SCAN single point with independent-particle optics (8 atoms, 200 k-points, 1 k-point for the optics, 13 empty bands): 4 s on 4 vCPUs (AMD EPYC).", "Together these used 3.7 vCPU-minutes."]}}